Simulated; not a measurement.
{"formula": "Y2(CN2)3", "space_group": "R-3c", "property": "point defect", "of": {"defect": "Si on N's site"}, "method": {"name": "HSE06 supercell at one k-point, with the atoms held where r²SCAN left them after a search in PBEsol, and corrected for its size", "program": "VASP 6.6.1, with our DFT code for the band gap and the permittivities, and pydefect 0.10.1 for the correction", "known_error": "Only two deep acceptors' levels were checked, which were 0.06 and 0.13 eV deeper than measured; it binds localised holes less deeply than our study in r²SCAN, by up to 2 eV in the widest gaps."}, "notes": ["Charges from +3 to −1 were calculated, in a supercell of 66 atoms whose images lie 10.6 Å apart. There, at one mean-value k-point, away from Γ, VASP relaxed 14 defect structures with PBEsol, and then, with r²SCAN, the best at each charge that the defect held. A relaxation stops, often at its first step in the second functional, once it is predicted to gain under 4 meV more in the first or 8 meV in the second, and that gain is counted. One that runs out of steps may have up to 50 meV left. The size correction (after Kumagai and Oba) uses a static permittivity of 6.0 to 12.7 by axis.", "VASP then ran HSE06 on six of the defect's structures and on the perfect cell, with the atoms held. Those are the states that were stable in r²SCAN or might become so, and the hybrid hasn't tested any other charge. The valence-band top is the perfect cell's highest level, moved by r²SCAN's step from its k-point to the true top, and the gap of 5.2 eV is HSE06's by our DFT code.", "The remaining notes are on the crystal's structure and ground state.", "The gap in r²SCAN is typically 20 to 30% too narrow, by our tests."], "caution": "Some of these results are doubtful; see the notes after them.", "values": {"host_band_gap_eV": 5.22, "stable_charges": [3, 1, 0, -1], "further_charges_may_be_stable": true, "transition_levels": [{"charges": "+3/+1", "above_valence_band_eV": 2.05, "below_conduction_band_eV": 3.18}, {"charges": "+1/0", "above_valence_band_eV": 2.55, "below_conduction_band_eV": 2.67}, {"charges": "0/-1", "above_valence_band_eV": 3.11, "below_conduction_band_eV": 2.11}]}, "structure": {"cell": {"a": 6.451, "c": 29.738}, "sites": [["Y", "12c", 0, 0, 0.1635], ["C", "18e", 0.2926, 0, 0.25], ["N", "36f", 0.0065, 0.4143, 0.9553]], "relaxed_in": "r²SCAN", "starting_structure": "a calculated one from the Materials Project"}, "ground_state": {"method": "r²SCAN", "program": "our DFT code", "energy_above_hull_meV_per_atom": 7, "magnetic_order": "none"}, "notes_on_the_results": {"notes": ["As the Fermi level rises through the gap, the defect's charge goes from +3 to +1, then 0, then −1. (+3/+1) lies 2.05 eV above the valence-band top and 3.18 eV below the conduction-band bottom. It takes more than one electron at once (negative U), and there the charge +2 lies 0.36 eV higher. (+1/0) lies 2.55 eV above the valence-band top and 2.67 eV below the conduction-band bottom. (0/−1) lies 3.11 eV above the valence-band top and 2.11 eV below the conduction-band bottom.", "Counting from the valence-band top, the study from r²SCAN's energies, in the same gap, has (+3/+1) at 2.00 eV; (+1/0) unsettled at 2.22 eV; (0/−1) at 3.17 eV. That study's energy at a charge of 0 isn't plain r²SCAN's, whose self-interaction tends to spread a carrier. The trapped hole's energy is taken from its orbital, as calculated in the same structure without that carrier.", "At a charge of −1, it has 1 C at 1.74 Å, where N had 1 C at 1.22 Å, and lies 1.6 Å off the site. At a charge of 0, with one unpaired electron and 64% of the atoms' spin on one Si and one N, it has 1 C at 1.76 Å, where N had 1 C at 1.22 Å, and lies 1.7 Å off the site. At a charge of +1, it has 1 C at 1.80 Å and 1 N at 1.98 Å, where N had 1 C at 1.22 Å, and lies 1.6 Å off the site, and one N atom has moved 0.8 Å towards the defect's site. At a charge of +3, it has 3 N at 1.93 to 1.99 Å, where N had 1 C at 1.22 Å (of which 1 C is now 3.42 Å away), and lies 3.0 Å off the site, and 3 N atoms have moved 0.9 to 1.0 Å off their sites.", "At a charge of +2, HSE06 leaves a force of 0.7 eV/Å, net of any in the perfect cell, on an atom of a localised state that misses being stable by 0.36 eV, so that state might gain up to some tenths of an eV by relaxing. With self-interaction taken out, the study in r²SCAN traps a hole 3.17 eV from the valence-band top, at a charge of 0. Methods can differ by half an eV or more on such a carrier, even on one structure.", "No charge more positive than +3 was calculated, though it may reach one, so a level may be missing. At a charge of +3 it has moved so far that it is really an interstitial beside a vacancy. Only the nearest neighbours are listed, so longer bonds may be left out.", "HSE06 often makes so wide a gap too narrow, by a few tenths of an eV or, in the widest, by over 2 eV, so levels may lie further from one edge or both than is given, and one just inside the true gap may be missed.", "The remaining notes are on the crystal's structure and ground state.", "The crystal lies 7 meV per atom above another structure of this formula, one built by analogy with a form of Tm₂C₃N₆, in space group C2/m."]}, "run_times": {"this_property": ["Our DFT code, r²SCAN single point (22 atoms, 36 k-points): 7 s on 4 vCPUs (AMD EPYC).", "Our DFT code, HSE06 single point with band energies (22 atoms, 25 k-points, bands at 4 k-points): 77 s on 16 vCPUs (AMD EPYC).", "Our DFT code, r²SCAN single point with band energies (22 atoms, 64 k-points, bands at 4 k-points): 10 s on 4 vCPUs (AMD EPYC).", "Our DFT code, r²SCAN DFPT Γ-point phonons, permittivity and Born charges with their ground state (22 atoms, 36 k-points, further k-points of its own for the field's response): 47 s on 16 vCPUs (Intel Xeon).", "pydefect, finite-size charge corrections, 23 runs: 2 to 4 s each on 4 vCPUs, summing to 57 s.", "Its runs, timed or not, include those on the perfect crystal, and the semilocal search for the defect's structures."]}}